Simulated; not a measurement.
{"formula": "GeOF2", "space_group": "C2/m", "property": "refractive index and optical absorption", "method": {"name": "r²SCAN+rVV10 by independent particles, moved to HSE06's gap, without excitons, local fields, phonons or spin–orbit coupling", "program": "dft", "known_error": "In our tests on 54 crystals with direct gaps over 1.2 eV, it missed the refractive index measured below the gap by 3% on average, while Abbe numbers were about a quarter too high, and absorption near the edge was often only half the measured."}, "notes": ["Local fields would lower the index and the absorption most for light polarised perpendicular to its chains.", "The onsets share the error of HSE06's gap. In our tests on 19 crystals other than halides to which it gave over 6 eV, HSE06 missed the measured gap, mostly an edge of absorption, by 0.65 eV on average, and was usually too narrow.", "The remaining notes are on the crystal's structure and ground state.", "The gap of a halide in r²SCAN+rVV10 is typically 25 to 35% too narrow, by our tests."], "caution": "The crystal's structure or ground state is in some doubt; see the notes after the results.", "structure": {"cell": {"a": 10.483, "b": 2.987, "c": 7.749, "beta": 121.35}, "sites": [["Ge", "4i", 0.0106, 0, 0.2531], ["O", "4i", 0.4116, 0, 0.1849], ["F", "4i", 0.1315, 0, 0.5106], ["F", "4i", 0.131, 0, 0.1653]], "relaxed_in": "r²SCAN+rVV10", "starting_structure": "a calculated one from the Open Quantum Materials Database"}, "values": {"refractive_index_at_long_wavelengths": 1.54, "electronic_permittivity": 2.37, "refractive_index_at_589_nm": 1.55, "refractive_index_at_589_nm_by_polarisation": {"along c": 1.52, "perpendicular to the bc plane": 1.54, "along b": 1.59}, "birefringence_at_long_wavelengths": 0.067, "birefringence_at_589_nm": 0.07, "abbe_number": 67, "onset_of_direct_absorption_at_1_per_μm_eV": 6.31, "onset_above_band_gap_eV": 0.19, "onset_of_direct_absorption_at_10_per_μm_eV": 7.12, "direct_absorption_at_589_nm_per_μm": 0, "efficiency_of_an_ideal_solar_cell_0.5_μm_thick_by_direct_absorption_percent": 0.0}, "ground_state": {"method": "r²SCAN+rVV10", "program": "dft", "energy_above_hull_meV_per_atom": 78, "magnetic_order": "none"}, "notes_on_the_results": {"notes": ["Every transition is moved up by 1.38 eV, which makes the least direct gap 6.26 eV, as in HSE06. The band gap in HSE06 is 6.13 eV, and without phonons nothing is absorbed between the two.", "The transition across r²SCAN+rVV10's least direct gap, at Γ, is allowed: its Kane energy 2|p|²/m is 1.37 eV, as a mean over polarisations.", "Some polarisation reaches 1 per μm at 6.26 eV, and at 7.04 eV all of them do, a spread of 0.78 eV. The first polarisation lies at 5° from c and the last along b, 90° apart.", "Up to 13 eV, the mean ε₂, smoothed by 0.1 eV, has peaks of 1.2 at 8.4 eV and 1.8 at 10.6 eV.", "The remaining notes are on the crystal's structure and ground state.", "The crystal's relaxation moved far from the starting structure.", "Another structure of this formula, one from our own calculations in space group P2_1/c, whose strongest bonds, judged by their lengths, form layers, lies 68 meV per atom below the crystal."]}, "run_times": {"this_property": ["HSE06 single point with band energies (8 atoms, 54 k-points, bands at 4 k-points): 11 s on 16 vCPUs (AMD EPYC).", "r²SCAN+rVV10 single point with independent-particle optics (8 atoms, 180 k-points, 45-point k-mesh for the optics, 58 bands, k·p interpolation between the k-points): 28 s on 4 vCPUs (AMD EPYC).", "r²SCAN+rVV10 single point with independent-particle optics (8 atoms, 180 k-points, 1 k-point for the optics, 16 empty bands): 22 s on 4 vCPUs (AMD EPYC).", "Together these used 6.3 vCPU-minutes."]}}